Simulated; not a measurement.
{"reaction": "Ir(CO)3(NO) → Ir(CO)3 + NO", "what": "Loss of NO from tricarbonyl(nitrosyl)iridium as a neutral molecule, in the gas", "ligands": {"CO": "carbonyl", "NO": "nitrosyl"}, "about": "Each species is calculated as one uncharged molecule in vacuum, in its lowest form found, whatever its form in a real solid, liquid or vapour. Molecules are chosen to fill series, and some have never been made.", "series": ["Loss of NO from M(CO)3(NO) as a neutral molecule, in the gas"], "method": {"program": "The DFT code, in Gaussian basis sets, with all electrons and scalar relativity (X2C).", "structures": "Shapes, conformers and spins were searched with the learned potential OrbMol-v2. The lowest few of each spin were then relaxed in PBE0-D3(BJ), which also gave the harmonic vibrations. That used x2c-TZVPPall on C and H, and the energies' basis on other atoms.", "energies": "Single points on those structures, each with a search for lower electronic states, in x2c-TZVPPall (quadruple zeta from K on) with added diffuse functions, and with no counterpoise correction. Open shells are unrestricted, and so is a singlet where that lowers it. Each species has the spin that is lowest in ωB97M-V, which is the main method. ωB97M(2) is a double hybrid. Its second-order term can fail badly for a partly filled d shell, above all in the first row.", "CCSD(T)": "On restricted Hartree–Fock orbitals, in x2c-TZVPPall, plus MP2's change on going to x2c-QZVPPall with added diffuse functions. Hf to Hg instead have cc-pwCVTZ-PP and cc-pwCVQZ-PP, with core potentials. The valence is correlated, with any shells just under it, and the rest is frozen. It isn't extrapolated to a complete basis.", "thermal_terms": "An ideal gas at 1 bar, of rigid rotors with PBE0-D3(BJ)'s unscaled harmonic vibrations. The entropy of modes under about 100 cm⁻¹ is damped by Grimme's formula. Only one conformer counts, so entropies and free energies of floppy molecules are rough. All the methods share these terms, and the spin–orbit shift.", "charges_and_bond_orders": "Intrinsic charges and spin populations come from the DFT code's own form of intrinsic atomic orbitals, and bond orders are Wiberg–Mayer indices in similar orbitals.", "spin_orbit_coupling": "Its shift is that of self-consistent two-component PBE0, in a triple-zeta basis with spin–orbit core potentials on heavy atoms. A light degenerate radical has its first-order lowering instead, and a free F, Cl or Br atom has its hydride's shift plus that lowering (an atom's from the DFT code's built-in PBE atom)."}, "check_against_measurements": "This reaction counts as unchecked, as the check had too few cases like it. On 25 measured binding enthalpies of neutral ligands (mostly CO on transition metals, and amines and ethers on group 13), ωB97M-V is off by a mean of 13 kJ/mol (12%), and misses the marks that were set beforehand.", "check_of_the_search": "Of 139 random reactions that were searched again, with 2.5 times the effort and other random starts, 0 of 263 species and 2 of 32 saddles came out over 4 kJ/mol lower. The largest fall in a barrier was 41 kJ/mol (13%). The reaction enthalpies moved by a mean of 0.1 kJ/mol (0.04%). That leaves out 1 whose repeat hadn't ended.", "doubts": ["Some of these results are doubtful; see the notes after them."], "products_less_reactants": {"enthalpy_at_298_K_kJ_per_mol": {"ωB97M-V": 154.6, "PBE0-D3(BJ)": 184.6, "r²SCAN-D4": 218.1, "ωB97M(2)": 203.9, "CCSD(T)": 183.8}, "agreement": "The 5 values agree on its sign. They span 64 kJ/mol, or 41% of ωB97M-V's.", "its_parts_kJ_per_mol": {"ωB97M-V electronic energy": 161.9, "spin–orbit shift": -0.8, "PBE0-D3(BJ) zero-point energy": -10.0, "heating to 298 K": 3.4}, "PBE0-D3(BJ)_entropy_at_298_K_J_per_mol_K": 178, "ωB97M-V_Gibbs_energy_at_1_bar_kJ_per_mol": {"298 K": 101, "500 K": 64, "700 K": 27}, "D3(BJ)_dispersion's_part_of_PBE0's_value_kJ_per_mol": 7.0}, "the_broken_bond_in_PBE0-D3(BJ)": {"ligand": "NO", "distances_Å": {"Ir–N": 1.78}, "bond_order": 1.15, "relaxed_force_constant_N_per_m": 547, "ligand's_intrinsic_charge_e": -0.31, "ligand's_Bader_charge_e": -0.36, "electronic_energy_to_part_the_unrelaxed_fragments_kJ_per_mol": 351, "their_relaxation_afterwards_kJ_per_mol": {"the rest": -159, "the ligand": -1}}, "ceilings_on_the_rate": {"method": "A rough ceiling, as no path was searched: the equilibrium constant, times the rate at which the two products would rejoin if every collision of hard spheres 5 Å across did so, and at most kT/h. A barrier to rejoining, a change of spin or the need to line up makes the real rate lower, perhaps by powers of ten. It's the forward rate alone, in the high-pressure limit, so a small molecule at a reactor's pressure can be far slower, and a surface far faster. The rates aren't checked against measurements, and an error of 10 kJ/mol changes one 8-fold at 300 °C. The methods share their entropies, whose error can be tenfold too, and isn't in the spread.", "200 °C": {"log10_of_the_rate_per_s": {"ωB97M-V": 2.2, "PBE0-D3(BJ)": -1.1, "r²SCAN-D4": -4.8, "ωB97M(2)": -3.2, "CCSD(T)": -1.0}, "spread_across_methods_in_powers_of_ten": 7.0, "in_ωB97M-V": {"set_by": "the products' parting", "ΔH_kJ_per_mol": 154, "log10_of_the_prefactor_of_exp(−ΔH/RT)_per_s": 19.2}}, "300 °C": {"log10_of_the_rate_per_s": {"ωB97M-V": 5.2, "PBE0-D3(BJ)": 2.5, "r²SCAN-D4": -0.6, "ωB97M(2)": 0.7, "CCSD(T)": 2.6}, "spread_across_methods_in_powers_of_ten": 5.8, "in_ωB97M-V": {"set_by": "the products' parting", "ΔH_kJ_per_mol": 153, "log10_of_the_prefactor_of_exp(−ΔH/RT)_per_s": 19.1}}, "400 °C": {"log10_of_the_rate_per_s": {"ωB97M-V": 7.3, "PBE0-D3(BJ)": 5.0, "r²SCAN-D4": 2.4, "ωB97M(2)": 3.5, "CCSD(T)": 5.0}, "spread_across_methods_in_powers_of_ten": 4.9, "in_ωB97M-V": {"set_by": "the products' parting", "ΔH_kJ_per_mol": 152, "log10_of_the_prefactor_of_exp(−ΔH/RT)_per_s": 19.1}}}, "species": [{"species": "Ir(CO)3(NO)", "name": "tricarbonyl(nitrosyl)iridium", "formula": "C3IrNO4", "spin": "singlet", "starts_relaxed": {"by the learned potential": 16, "by DFT, until clearly higher": 2}, "in_PBE0-D3(BJ)": {"bonds_to_the_centre": [{"ligand": "CO", "count": 3, "distances_Å": {"Ir–C": 1.926}, "bond_order": 0.76, "relaxed_force_constant_N_per_m": 281, "ligand's_intrinsic_charge_e": -0.18}, {"ligand": "NO", "count": 1, "distances_Å": {"Ir–N": 1.78}, "bond_order": 1.15, "relaxed_force_constant_N_per_m": 547, "ligand's_intrinsic_charge_e": -0.31}], "angles_degrees": {"C–Ir–C": [98], "C–Ir–N": [119, 120]}, "centre's_charge_e": {"intrinsic": 0.84, "Bader": 0.72}, "dipole_moment_D": 0.46, "highest_filled_level_eV": -7.31, "orbital_gap_eV": 5.16, "zero_point_energy_kJ_per_mol": 85.8, "entropy_at_298_K_J_per_mol_K": 408, "strongest_harmonic_infrared_bands_[cm⁻¹,km/mol]": [[444, 168], [620, 131], [1907, 1445], [2122, 2107], [2186, 258]], "atoms_Å": "Ir 0.000 0.000 0.000; C -1.268 0.187 -1.437; O -2.018 0.260 -2.288; C -0.919 1.081 1.302; O -1.461 1.689 2.095; C 1.271 1.320 -0.594; O 2.047 2.074 -0.941; N 0.568 -1.624 0.457; O 0.934 -2.675 0.753"}}, {"species": "Ir(CO)3", "name": "tricarbonyliridium", "formula": "C3IrO3", "spin": "doublet", "⟨S²⟩_in_ωB97M-V": 0.756, "starts_relaxed": {"by the learned potential": 16, "by DFT, until clearly higher": 5}, "in_PBE0-D3(BJ)": {"bonds_to_the_centre": [{"ligand": "CO", "count": 2, "distances_Å": {"Ir–C": 1.917}, "bond_order": 0.89, "relaxed_force_constant_N_per_m": 290, "ligand's_intrinsic_charge_e": -0.11}, {"ligand": "CO", "count": 1, "distances_Å": {"Ir–C": 1.842}, "bond_order": 1.1, "relaxed_force_constant_N_per_m": 398, "ligand's_intrinsic_charge_e": -0.07}], "angles_degrees": {"C–Ir–C": [98, 164]}, "centre's_charge_e": {"intrinsic": 0.28, "Bader": 0.41}, "centre's_intrinsic_spin_population": 0.43, "dipole_moment_D": 0.43, "highest_filled_level_eV": -6.28, "orbital_gap_eV": 2.72, "zero_point_energy_kJ_per_mol": 63.7, "entropy_at_298_K_J_per_mol_K": 375, "strongest_harmonic_infrared_bands_[cm⁻¹,km/mol]": [[425, 59], [491, 44], [547, 44], [2099, 1990], [2115, 868]], "atoms_Å": "Ir 0.000 0.000 0.000; C -0.211 -1.859 0.420; O -0.384 -2.953 0.678; C -1.748 0.525 0.251; O -2.830 0.850 0.407; C 0.728 1.704 -0.494; O 1.114 2.734 -0.781"}}, {"species": "NO", "name": "nitric oxide", "formula": "NO", "smiles": "[N]=O", "spin": "doublet", "⟨S²⟩_in_ωB97M-V": 0.753}], "notes_on_the_results": {"doubts": ["ωB97M-V's reaction energy is 29 kJ/mol below CCSD(T)'s 191 (both electronic), so the main value is unsure."]}, "run_times": ["search over shapes, conformers and spins, with the learned potential OrbMol-v2, 3 runs (2 to 9 atoms): 11 to 39 s each on 4 vCPUs (AMD EPYC).", "PBE0-D3(BJ) relaxations and vibrations, in the DFT code (9 atoms): 376 s on 8 vCPUs (AMD EPYC).", "single points in four functionals, with PBE0's charges and bond orders, in the DFT code (9 atoms): 90 s on 8 vCPUs (AMD EPYC).", "PBE0-D3(BJ) relaxations and vibrations, in the DFT code, 2 runs (2 to 7 atoms): 6 to 1,869 s each on 4 vCPUs (AMD EPYC).", "single points in four functionals, with PBE0's charges and bond orders, in the DFT code, 2 runs (2 to 7 atoms): 8 to 130 s each on 4 vCPUs (AMD EPYC).", "PBE0 single points without and with spin–orbit coupling, in the DFT code, 3 runs (2 to 9 atoms): 4 to 35 s each on 4 vCPUs (AMD EPYC).", "CCSD(T) in a triple-zeta basis, and MP2 in a quadruple-zeta one, in the DFT code, 2 runs (7 to 9 atoms): 194 to 354 s each on 16 vCPUs (AMD EPYC).", "CCSD(T) in a triple-zeta basis, and MP2 in a quadruple-zeta one, in the DFT code (2 atoms): 4 s on 4 vCPUs (AMD EPYC).", "PBE0-D3(BJ) single points of the two unrelaxed fragments, in the DFT code (7 atoms): 23 s on 4 vCPUs (AMD EPYC)."]}